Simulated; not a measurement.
{"property": "adsorption energy", "adsorbate": "CoCp2", "adsorbate_name": "bis(cyclopentadienyl)cobalt", "adsorbate_formula": "C10H10Co", "surface": "Ru(0001), with a full layer of H in fcc hollows", "series": ["Adsorption of compounds of Co on Ru(0001), with a full layer of H in fcc hollows, changing the ligands", "Adsorption of the compounds MCp2 on Ru(0001), with a full layer of H in fcc hollows, changing the central atom M", "Adsorption of CoCp2 on Ru(0001), changing how the surface is ended"], "definition": "The energy of the slab with one adsorbate, less those of the relaxed clean slab and the free adsorbate, so that a negative one means binding. It has no zero-point, thermal or spin–orbit term.", "method": "Plane-wave PAW DFT, with a dipole correction and Gaussian smearing of 0.2 eV, extrapolated to none. r²SCAN+rVV10 relaxed the slabs at a cutoff of 570 eV with a shifted 2×2 mesh, and their energies are single points with a shifted 3×3 mesh. rev-vdW-DF2 and vdW-DF2 each relaxed the lowest structure and its references again, with no search of its own (so a looser form may be lower in it) and with the slab scaled to its own lattice, at 510 eV (570 for vdW-DF2). The free adsorbate is in a box, at Γ with 0.01 eV of smearing, relaxed from a conformer that the learned potential OrbMol chose. The DFT code's cutoffs are the middle of a smooth edge, and its single points have its search for lower electronic states. Its runs with the adsorbate are spin-polarised, with a free moment.", "slab": "The slab was cut from the bulk crystal, with 4 atomic layers. The lowest 2 are held at the bulk's places. Its cell has 64 Ru and 16 H, and one adsorbate on one side, which is 0.99 per nm².", "search": "The learned potential PET-MAD with D3 and another learned potential proposed poses from 240 starts and 48 further moves. DFT took a few steps in 14 trials, and went on to relax 4. The search was for the whole molecule, and didn't look for its reactions, whose products may lie much lower. A further search with PET-MAD, from 80 more starts, let the molecule's ligands slip on its metal, and DFT's trials include its best whole poses. Starts were put in contact, so a barrier may lie between the gas and a structure here.", "known_errors": "This sort of face wasn't checked against measurements. On others r²SCAN+rVV10 mostly bound small adsorbates too strongly, with mean errors of 23% for atoms, radicals and CO on bare metals, 31% for other molecules there and 41% on bare conducting compounds. Against the RPA on its own structures, on Cu, Ru, Mo and TiN, r²SCAN+rVV10 bound molecules more strongly by 0.42 eV on average (44%, in 38 cases), and atoms and radicals by 0.45 eV (12%, in 17). rev-vdW-DF2 did so by 21% and 13%. In 70 random cases, two searches that were at least as thorough as this one differed by over 0.05 eV in five (by up to 1.2 eV, or about 50%), and in a sixth only one of them found a minimum with the molecule whole. So a lower structure is missed in a few per cent or more. In 25 cases, 1.3 to 2 times the area moved the energy by 0.02 eV on average (1%), and 0.19 at most. On ten metallic faces two more held layers moved CO's and O's energies by 0.06 eV on average (2%), and by 0.13 at most.", "adsorption_energy_eV": {"r²SCAN+rVV10": -1.15, "rev-vdW-DF2": -1.15, "vdW-DF2": -0.99}, "agreement": "The 3 functionals agree on the sign. They span 0.16 eV, or 14% of r²SCAN+rVV10's value.", "log10_of_the_desorption_rate_per_s": {"about": "Only an estimate, which takes the binding energy for the barrier. Its prefactor of 1e16 per second is assumed, and could be off by two or three powers of ten. Each 0.1 eV of error in the energy is about another, and r²SCAN+rVV10 mostly binds too strongly, so the true rate is probably higher, and may lie outside the range. A reaction may come first.", "150 °C": {"r²SCAN+rVV10": 2, "range_over_the_functionals": [2, 4]}, "300 °C": {"r²SCAN+rVV10": 6, "range_over_the_functionals": [6, 7]}}, "in_r²SCAN+rVV10": {"geometry": {"about": "A bond here is a distance within 0.4 Å of the sum of two covalent radii, or 0.3 Å with H.", "binding": "No atom of it is within bonding distance of the surface, and it has no ordinary hydrogen bond.", "pair_that_comes_nearest_to_a_bond_ang": {"adsorbate H to surface Ru": 2.99}, "height_of_its_lowest_C_over_the_outermost_Ru_ang": 3.86, "its_most_changed_bonds_free_and_adsorbed_ang": {"Co–C": [[2.123, 2.047], [2.123, 2.048], [2.091, 2.025], [2.092, 2.026]], "C–C": [[1.405, 1.429], [1.405, 1.429], [1.436, 1.419], [1.436, 1.419]]}, "largest_move_in_the_slab_but_for_H_ang": {"Ru": 0.01}, "shortest_distance_to_its_periodic_images_ang": 6.14}, "parts_of_the_energy_eV": {"straining_the_slab": 0.0, "straining_the_adsorbate": 0.11, "between_its_periodic_images_without_the_slab": -0.01, "joining_the_two_in_those_shapes": -1.25}, "rVV10's_term_within_the_whole_eV": -0.52, "bader_charges_e": {"net_on_the_adsorbate's_atoms": 0.5}, "dipole_of_the_free_adsorbate_debye": 0.04, "work_function_clean_and_covered_eV": [5.08, 2.59], "d_band_centre_of_the_clean_site_from_the_fermi_level_eV": {"Ru": -1.82}, "moments_muB": {"free_adsorbate": 1.0, "clean_slab": 0.0, "slab_with_the_adsorbate": 0.39, "of_which_on_the_adsorbate_by_hirshfeld": 0.4}, "structure": {"about": "In Å, from the slab's nearest atom, with z along the outward normal.", "cell_ang": [[10.788, 0.0, 0.0], [-5.394, 9.343, 0.0], [0.0, 0.0, 28.0]], "adsorbate": ["Co -3.35 -1.17 3.82", "C -1.58 -1.37 2.82", "C -2.29 -2.61 2.83", "C -2.48 -3.00 4.18", "C -1.93 -1.98 5.01", "C -1.33 -0.99 4.17", "H -1.31 -0.80 1.94", "H -2.64 -3.13 1.95", "H -3.02 -3.88 4.51", "H -1.95 -1.97 6.09", "H -0.85 -0.09 4.50", "C -5.14 -0.98 2.83", "C -5.37 -1.35 4.18", "C -4.77 -0.36 5.02", "C -4.22 0.66 4.18", "C -4.42 0.26 2.83", "H -5.41 -1.54 1.95", "H -5.85 -2.26 4.51", "H -4.74 -0.38 6.10", "H -3.69 1.53 4.51", "H -4.08 0.78 1.95"], "nearest_atoms_of_the_slab": ["H 0.00 0.00 0.00", "H -1.34 -2.34 -0.02", "H -2.70 -4.67 0.00", "H -4.04 2.33 0.00", "H -6.74 -2.34 0.00", "H -5.39 0.00 -0.02", "H -4.04 -2.34 0.00", "H -2.70 0.00 0.00", "Ru -5.40 -1.56 -1.04", "Ru -4.04 0.78 -1.04", "Ru 0.00 -1.56 -1.04", "Ru -1.35 -3.90 -1.04", "Ru -1.35 0.78 -1.04", "Ru -2.70 -1.56 -1.04", "Ru -4.05 -3.90 -1.04", "H 0.00 -4.67 0.01", "H 1.35 -2.33 0.01", "H -6.74 2.33 0.00", "H -8.09 0.00 0.00", "H -1.35 2.33 0.01", "H -5.39 -4.67 0.01"]}}, "as_the_other_functionals_relaxed_it": {"rev-vdW-DF2": {"lattice_longer_by_percent": 0.5, "distance_from_its_H_to_Ru_ang": 3.02}, "vdW-DF2": {"lattice_longer_by_percent": 3.6, "distance_from_its_H_to_Ru_ang": 3.16}}, "orbital_levels_from_the_vacuum_eV": {"about": "An empty level within 1.2 eV of the vacuum is left out.", "r²SCAN+rVV10": {"free_adsorbate": {"highest_filled": -3.04, "lowest_empty": -2.17}}}, "runs_below": "They are those on the slab with its adsorbate, and any that ran out of memory. The references' had like inputs, and are left out with their warnings. The first steps were stopped after six on purpose, which the DFT code can call a failure.", "run_times": ["relaxations with a learned potential, and not DFT (101 atoms): 36 s on one shared H100.", "search for poses with the learned potential PET-MAD-S 1.6.0 and D3, 2 runs (101 atoms): 1,023 to 1,342 s each on 16 vCPUs (AMD EPYC, Intel Xeon).", "r²SCAN+rVV10 first steps from several poses in the DFT code, 4 runs (101 atoms): 1,932 to 8,201 s each on 8 vCPUs (AMD EPYC, Intel Xeon).", "r²SCAN+rVV10 relaxation, 5 runs (101 atoms): 657 to 2,810 s each on 8 vCPUs (AMD EPYC, Intel Xeon).", "r²SCAN+rVV10 single point, 3 runs (101 atoms): 446 to 1,127 s each on 16 vCPUs (AMD EPYC, Intel Xeon).", "rev-vdW-DF2 relaxation (101 atoms): 1,410 s on 8 vCPUs (Intel Xeon).", "rev-vdW-DF2 single point (101 atoms): 986 s on 16 vCPUs (Intel Xeon).", "run in the DFT code that needed more memory: 323 s on 8 vCPUs (AMD EPYC).", "vdW-DF2 relaxation (101 atoms): 463 s on 16 vCPUs (AMD EPYC).", "vdW-DF2 single point (101 atoms): 1,005 s on 16 vCPUs (Intel Xeon)."]}